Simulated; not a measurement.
{"formula": "C14H14O2S2", "space_group": "P-1", "property": "Bader charges", "method": {"name": "r²SCAN+rVV10, with Bader's analysis of the density", "program": "our DFT code", "known_error": "In our tests on over 100 crystals, our DFT code's and VASP's mean charges of an element differed by 0.01 e in the median, and by about 0.3 e at most, in perchlorates, where our DFT code's match a calculation with all the electrons."}, "notes": ["Sites are numbered by element in the order of the structure's list, and are given only where an element's atoms differ by 0.05 e or more.", "A Bader charge is not an oxidation state: in a salt it's usually smaller, and in an alloy it also counts how the atoms share the space.", "Our own script averages the atoms' charges, and gives any maximum of the density on a bond between two like atoms of a non-metal or metalloid to those atoms.", "The remaining notes are on the crystal's structure and ground state.", "In a crystal of molecules, the gap in r²SCAN+rVV10 was typically 35 to 45% narrower than by G₀W₀ in our tests."], "structure": {"cell": {"a": 5.031, "b": 8.222, "c": 8.184, "alpha": 106.42, "beta": 99.8, "gamma": 101.07}, "sites": [["C", "2i", -0.0066, 0.2624, 0.3043], ["C", "2i", 0.0137, 0.9156, 0.2176], ["C", "2i", 0.0979, 0.6401, 0.7929], ["C", "2i", 0.26, 0.3659, 0.4178], ["C", "2i", 0.351, 0.6742, 0.9306], ["C", "2i", 0.3095, 0.5238, 0.3788], ["C", "2i", 0.4556, 0.3388, 0.5438], ["H", "2i", 0.0214, 0.9085, 0.0835], ["H", "2i", 0.0862, 0.2135, 0.78], ["H", "2i", 0.2234, 0.9578, 0.3017], ["H", "2i", 0.2957, 0.6572, 1.0494], ["H", "2i", 0.4737, 0.8082, -0.0388], ["H", "2i", 0.4261, 0.2186, 0.5764], ["H", "2i", 0.4784, 0.584, 0.8883], ["O", "2i", 0.0903, 0.5196, 0.251], ["S", "2i", 0.1969, 0.9395, 0.6986]], "relaxed_in": "r²SCAN+rVV10", "starting_structure": "a measured one from the Crystallography Open Database"}, "values": {"mean_charges_e": {"C": 0.09, "H": 0.06, "O": -1.16, "S": 0.09}, "charges_of_unlike_sites_e": {"C1": -0.12, "C2": -0.13, "C3": 0.44, "C4": 0.01, "C5": 0.0, "C6": 0.43, "C7": 0.03}, "mean_basin_volumes_Å3": {"C": 9.8, "H": 6.6, "O": 14.3, "S": 25.7}}, "ground_state": {"method": "r²SCAN+rVV10", "program": "our DFT code", "energy_above_hull_meV_per_atom": 174, "magnetic_order": "none"}, "notes_on_the_results": {"notes": ["The remaining notes are on the crystal's structure and ground state.", "Its volume ends 7% smaller than in the measured structure from which it began. The calculation leaves out thermal and zero-point expansion."]}, "run_times": {"this_property": ["Our DFT code, r²SCAN+rVV10 single point with Bader charges (32 atoms, 140 k-points): 29 s on 16 vCPUs (AMD EPYC)."]}}